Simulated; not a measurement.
{"formula": "Hf5N4", "space_group": "I4/m", "property": "electric field gradients and quadrupole couplings", "method": {"name": "r²SCAN", "program": "dft", "known_error": "In our tests on 74 crystals, 83 quadrupole couplings of various elements lay typically 10% from the measured ones, and within 25% four times in five, though small ones can be far off."}, "notes": ["The gradients are for atoms at rest. Vzz is the tensor's principal value of largest size. A coupling is the size of eQVzz/h, for the isotope's tabulated quadrupole moment Q (Stone, IAEA, INDC(NDS)-0833, 2021). A site's number counts its element's sites in the structure's order.", "Spin–orbit coupling is left out, which can move the gradients at and beside Hf. In our tests it moved some heavy elements' by next to nothing, and Bi's in Bi₂Se₃ by over half."], "caution": "Some of these results are doubtful; see the notes after them.", "structure": {"cell": {"a": 7.107, "c": 4.579}, "sites": [["Hf", "2a", 0, 0, 0], ["Hf", "8h", 0.1955, 0.3958, 0], ["N", "8h", 0.0991, 0.6968, 0]], "relaxed_in": "r²SCAN", "starting_structure": "a calculated one from the Alexandria database"}, "values": {"sites": {"Hf1": {"Vzz_1e21_V_per_m2": 12.8, "asymmetry": 0.0, "isotope": "177Hf", "quadrupole_coupling_size_MHz": 1046, "highest_NQR_line_MHz": 224}, "Hf2": {"Vzz_1e21_V_per_m2": 5.62, "asymmetry": 0.99, "isotope": "177Hf", "quadrupole_coupling_size_MHz": 458, "highest_NQR_line_MHz": 87.8}, "N": {"Vzz_1e21_V_per_m2": -0.7, "asymmetry": 0.73, "Vzz_axis": "at right angles to c", "isotope": "14N", "quadrupole_coupling_size_MHz": 0.345, "highest_NQR_line_MHz": 0.322}}}, "ground_state": {"method": "r²SCAN", "program": "dft", "energy_above_hull_meV_per_atom": 43, "magnetic_order": "none"}, "notes_on_the_results": {"notes": ["By Löwdin's projections, N's p orbital along the axis of Vzz holds 1.42 electrons, and the two across it 1.40 each on average. These counts move charge from anions to cations, so they compare only between sites with like neighbours, and to about 0.03 electron. In our tests an imbalance of under 0.2 electron followed the gradient poorly.", "At Hf1 and Hf2, a coarser mesh of k-points may change the gradient by up to a quarter, or by 0.04 × 10²¹ V/m² where it is small.", "Where the asymmetry is near 1, Vzz's sign and axis say little."]}, "run_times": {"this_property": ["r²SCAN single point with electric field gradients, 2 runs (9 atoms): 17 s (2,048 k-points) and 24 s (4,000 k-points) on 16 vCPUs (AMD EPYC).", "r²SCAN single point (9 atoms, 768 k-points, spin-polarised): 40 s on 16 vCPUs (AMD EPYC).", "Together these used 22 vCPU-minutes."]}}